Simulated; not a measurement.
{"formula": "Li2CeNpSe4", "space_group": "P2/m", "property": "magnetic ground state among collinear orders", "method": {"name": "r²SCAN", "program": "dft", "known_error": "On compounds of Ce, Yb and the actinides in our tests, it told rightly whether a magnet has a net moment or is an antiferromagnet in 29 of 41, and gave moments to 30 of 43 that have no magnetic order."}, "notes": ["The moments are spins alone, and a site's is that within a sphere whose radius is about 0.4 of its atom's shortest bond.", "A label such as Se2 counts that element's sites, in the structure's order.", "The values with spin–orbit coupling rest on a further run, with no atom moved and the spins started along c. All the others leave it out. A small change in Ce's spin doesn't show that the coupling matters little.", "r²SCAN leaves the 4f electron of trivalent Ce at the Fermi level, which can make an insulator a metal. A partly filled 4f shell has several states in r²SCAN, and a calculation can end in one that is up to 0.1 eV per atom above the lowest.", "A partly filled 5f shell has several states in r²SCAN, and a calculation can end in one that is up to 0.1 eV per atom above the lowest, with another gap and another ranking of the magnetic orders.", "The moments on neptunium are the spins alone, without the orbital moment, which opposes the spin and is usually as large or larger. The real moments on neptunium, and their order, may be quite different, or they may vanish.", "r²SCAN puts the filled 5f levels of neptunium too high and the empty ones too low, so the real gap may be much wider than r²SCAN's.", "The moment on Ce is the spin alone, without the orbital moment, which opposes the spin and is usually larger."], "caution": "Some of these results are doubtful; see the notes after them.", "values": {"magnetic_order": "ferromagnetic", "kind_of_order_is_decided_in_this_method": false, "net_moment_μB_per_formula_unit": 5.0, "magnetisation_T": 0.29, "site_moments_μB": {"Ce": 1.04, "Np": 3.71, "Se2": -0.04}, "with_spin_orbit": {"sizes_of_spin_moments_μB": {"Ce": 1.02, "Np": 3.59}, "net_spin_moment_μB_per_formula_unit": 4.87}, "without_it_on_the_same_k_points": {"sizes_of_spin_moments_μB": {"Ce": 1.04, "Np": 3.71}, "net_spin_moment_μB_per_formula_unit": 5.0}, "list_of_orders": [{"order": "spins opposed in none of the Np–Np pairs at 4.22 Å, all at 6.95 Å and all at 7.31 Å", "energy_meV_per_magnetic_atom": -119}, {"order": "spins opposed in all of the Np–Np pairs at 4.22 Å, none at 6.95 Å and none at 7.31 Å", "energy_meV_per_magnetic_atom": -98}, {"order": "spins opposed in all of the Np–Np pairs at 4.22 Å, all at 6.95 Å and all at 7.31 Å", "energy_meV_per_magnetic_atom": -59}, {"order": "spins opposed in all of the Np–Np pairs at 4.22 Å, none at 6.95 Å and all at 7.31 Å", "energy_meV_per_magnetic_atom": -56}, {"order": "parallel spins", "energy_meV_per_magnetic_atom": 0}, {"order": "Ce opposed to Np", "energy_meV_per_magnetic_atom": 38}]}, "structure": {"cell": {"a": 6.95, "b": 4.219, "c": 7.314, "beta": 110.44}, "sites": [["Li", "1a", 0, 0, 0], ["Li", "1f", 0, 0.5, 0.5], ["Ce", "1e", 0.5, 0.5, 0], ["Np", "1g", 0.5, 0, 0.5], ["Se", "2m", 0.242, 0, 0.7446], ["Se", "2n", 0.2431, 0.5, 0.2503]], "relaxed_in": "r²SCAN", "starting_structure": "a calculated one from the Alexandria database"}, "ground_state": {"method": "r²SCAN", "program": "dft", "energy_above_hull_meV_per_atom": 3}, "notes_on_the_results": {"notes": ["By their coarse meshes of k-points, the list's energies can be several meV off.", "The magnetic order is undecided, since the states that were compared may fill their orbitals differently. The values are for the one that ends lowest.", "This is the lowest state found from ten collinear starts. The list's distances and energies, per Ce or Np atom, are from rougher runs with fewer k-points, on the structure relaxed from parallel spins. With the two compared states relaxed and with the full k-points, the best other state lies 3.0 meV per Ce or Np atom higher. The list leaves out further states, from −23 up.", "The rougher runs and the final ones disagree by far more than their k-points explain, so they probably reached different fillings of the orbitals. So the differences from parallel spins in the list aren't couplings of the spins, and the order is in doubt."]}}